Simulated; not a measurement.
{"formula": "PrMo6Se8", "space_group": "R-3", "property": "Bader charges", "method": {"name": "r²SCAN, with Bader's analysis of the density", "program": "our DFT code", "known_error": "In our tests on ten compounds of lanthanides with 4f in the core, our DFT code's charge on the lanthanide was 0.03 to 0.08 e higher than VASP's, and no other element's differed by more."}, "notes": ["Sites are numbered by element in the order of the structure's list, and are given only where an element's atoms differ by 0.05 e or more.", "A Bader charge is not an oxidation state: in a salt it's usually smaller, and in an alloy it also counts how the atoms share the space.", "Our own script averages the atoms' charges, and gives any maximum of the density on a bond between two like atoms of a non-metal or metalloid to those atoms.", "Electrons between the atoms, as in an electride, count as an atom's unless the density has a maximum there.", "The remaining notes are on the crystal's structure and ground state.", "Pr is calculated as trivalent, with its 4f electrons held in the core, so their moment and levels are left out. Its PAW file is pslibrary's, regenerated with an added f projector that was set by agreement with VASP."], "values": {"mean_charges_e": {"Pr": 1.93, "Mo": 0.82, "Se": -0.86}, "charges_of_unlike_sites_e": {"Se1": -0.8, "Se2": -0.88}, "mean_basin_volumes_Å3": {"Pr": 21.1, "Mo": 14.2, "Se": 26.3}}, "structure": {"cell": {"a": 9.557, "c": 12.025}, "sites": [["Pr", "3a", 0, 0, 0], ["Mo", "18f", 0.0151, 0.1676, 0.4081], ["Se", "6c", 0, 0, 0.2422], ["Se", "18f", 0.0013, 0.6286, 0.7492]], "relaxed_in": "r²SCAN", "starting_structure": "a calculated one from the Materials Project"}, "ground_state": {"method": "r²SCAN", "program": "our DFT code", "energy_above_hull_meV_per_atom": 0, "magnetic_order_without_4f_moments": "none"}, "notes_on_the_results": {"notes": ["The remaining notes are on the crystal's structure and ground state.", "The ground state's Fermi level lies about 0.2 eV below a gap of about 0.9 eV, with 1 hole between them for every 15 atoms."]}, "run_times": {"this_property": ["Our DFT code, r²SCAN single point with Bader charges (15 atoms, 320 k-points): 24 s on 16 vCPUs (AMD EPYC)."]}}